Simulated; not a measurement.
{"property": "capture of carriers at a defect's level", "host": "fluorite CaF₂", "formula": "CaF2", "space_group": "Fm-3m", "defect": "Y on a site of Ca", "symbol": "Y_Ca", "level": "(0/-1)", "method": "Every value is calculated by DFT, and not measured, in our plane-wave PAW DFT code. Each is under its method's name: the screened hybrid HSE06; DD-r²SCAN, which is r²SCAN with a share of 1/ε∞ = 0.456 of unscreened exact exchange; the middle-range hybrid HISS; or plain r²SCAN, whose gap is too narrow. The cell has 120 sites, on r²SCAN's lattice, with one mean-value k-point and smooth cutoffs centred on 510 eV (HSE06 and HISS) and 570 eV (DD-r²SCAN and r²SCAN). Each charge's start came from a search of many sites, shapes and spins in r²SCAN and HSE06, on an earlier build. HSE06 relaxed those starts. To find two states that a downhill path joins, one charge's structure is then given the other charge and relaxed. Each method relaxed both states at those spins, and followed each along the line through the minima, with closed shells kept unpolarised. Lower electronic states were searched for at both minima's structures, and not at the other points. The points take a looser SCF tolerance than the default, which moved a test's energy by under 0.2 meV. Where the carrier leaves its orbital on the defect, the difference of the two curves is extended as a straight line. Levels have Kumagai and Oba's correction (Phys. Rev. B 89, 195205), and count from that method's own band edges. The ions beyond the cell are added, as a second vibration that a point charge displaces, to the relaxation energies, Huang–Rhys factors, light, barriers and cross-sections. Cross-sections follow Alkauskas, Yan and Van de Walle (Phys. Rev. B 90, 075202), on each method's anharmonic curves. All take HSE06's electron–phonon coupling with the bands within 26 meV of the edge, uncorrected for the cell's charge, and a point charge's Sommerfeld factor at HSE06's harmonic mean mass. That analysis is by our own code. There is no spin–orbit coupling, dispersion term, vibrational entropy or narrowing of the gap by vibrations.", "lab_check": {"result": "This kind missed most of the marks that were set before it was compared with measurements. Only its levels passed. The figures are HSE06's, mostly for Si, Ge and GaN, and no gate oxide or silicon nitride was checked.", "levels": "Passed in HSE06 and DD-r²SCAN, and missed in the other two. 55 of 57 were found, and missed by 0.13 eV on average (10% of the gap), and by up to 0.67. DD-r²SCAN's missed by 0.13, HISS's by 0.18 and r²SCAN's by 0.28. Differences within a host missed by 0.14 eV, which is 90% of their mean size, though those over 0.2 eV had the right sign in 93% of pairs. The only three in oxides (Ga₂O₃ and ZnO) were all about 0.4 eV too shallow (34 to 71% of their depth). HSE06's gaps of GaN and AlN are 8% too narrow, and the other hybrids' 5 to 16% too wide. Oxides' gaps may be further off.", "relaxation_energies": "Missed. 20 were too large by 0.17 eV on average (53% of the measured mean), as an offset and not a factor, and the other hybrids' were larger still. In GaN about 0.07 eV of that comes from how the measured ones are defined. Changes within a host were good to 28%, and those over 0.1 eV had the right sign in 96% of pairs. Ten phonon energies were 37% too low, largely as they leave out the ions beyond the cell.", "light": "Missed. All 16 energies were too low, by 0.45 eV on average (17%; DD-r²SCAN's missed by 12% and HISS's by 11%) and by up to 1.3 in ZnO, though changes over 0.2 eV within a host all had the right sign. Ten widths in GaN were within 11% on average, but their order was unreliable.", "cross_sections": "Missed badly. 30 of 44 got a value. The 16 that release under three times their relaxation energy were off by a median factor of 10, and by up to 10⁵. The other 14 were off by a median factor of about 6,000, and by up to 10¹⁰ or more, nearly all too low, as were all 7 at attractive centres.", "barriers": "Missed. The cross-sections' own had a value for only 11, which missed by 0.02 eV on average, or as much as their size. Of the 16 classical barriers on the curves, 8 were under 0.1 eV, and the rest were 0.12 to 2.3 eV. So a high barrier or a small cross-section here doesn't show that the real capture is slow."}, "known_error": "A random sample, of 69 levels of 25 defects, was repeated in HSE06 in a cell about twice as large, at one k-point. In gaps over 2 eV the levels moved by 0.3% of the gap on average, the relaxation energies by 1.5% of their mean and the barriers by 5% of theirs. In narrower gaps those were 1.3%, 7% and 27%, the last mostly in a few cases. Cross-sections typically moved under twofold, but at worst by over 10⁵ (in Ge). By the later, fuller set of those repeats, about one in nine distances between the minima, and one in seven Huang–Rhys factors, moved by 10% or more. Searching 26 crossings in all coordinates changed their barriers by about 20% of their mean, and lowered 5 by over 0.1 eV. In a small cell, VASP's HSE06 repeated 172 sums of the two relaxation energies to 0.3% of their mean in the wider gaps, and to 0.5% in the narrower. In one more it ended in another electronic state, and was 55% higher. A barrier that rests on an extended curve is rough. Searching 61 defects again, with three times the random moves, found a lower state at 7 of their 183 stable charges (4%).", "definitions": "Q is the mass-weighted distance along the straight line from the higher charge's minimum (x = 0) to the lower's (x = 1). A charge's relaxation energy is its energy at the other's structure above its own minimum. Its phonon energy is from the cell's curvature along Q about that minimum, and its Huang–Rhys factor counts the phonons in its relaxation. A barrier on the curves is the least classical energy at which the two states meet, with the carrier at its band's edge. Tunnelling or a crossing off the line can make a real activation energy far lower, and a repulsive centre's field adds to it. Marcus's is (released − λ)²/4λ, for the mean relaxation energy λ, where the two are within twofold. A capture is inverted if it releases more than the final charge's relaxation energy. Light's energies are vertical ones, between the level and that band's edge. They're given where they lie in the gap and both charges keep the carrier on the defect, and don't show that it glows. A width is at half height, for a Gaussian. It takes one vibration along the line for all those in the cell, and so is narrower than they would give wherever soft and stiff ones both take part. A cross-section is for direct capture by many phonons alone, into one final structure, and is the coefficient over √(3kT/m), with the density-of-states mass. It leaves out capture through excited or hydrogen-like states, other vibrations, Auger capture and light, so a real one can be far larger. The carrier is taken to be in its band, though many oxides trap holes by themselves. A host's atom between the sites, with an empty site beside it, has sometimes just swung aside by about 1 Å, with its bonds whole. A small v is a vacancy.", "notes_with_values_in_HSE06_unless_they_name_another_method": ["Some of these results are doubtful; see the notes after them."], "band_gap_eV": {"HSE06": 9.44, "DD-r²SCAN": 12.76, "HISS": 10.6, "r²SCAN": 8.03}, "level_above_valence_band_eV": {"HSE06": 8.42, "DD-r²SCAN": 10.91, "HISS": 9.42, "r²SCAN": 7.33}, "distance_between_the_minima_u½Å": {"HSE06": 2.74, "DD-r²SCAN": 2.73, "HISS": 2.72, "r²SCAN": 2.57}, "longest_move_of_an_atom_Å": {"HSE06": 0.37, "DD-r²SCAN": 0.37, "HISS": 0.37, "r²SCAN": 0.34}, "part_of_each_relaxation_energy_from_ions_beyond_the_cell_eV": 0.56, "states": [{"charge": 0, "net_spin_μB": 1, "structure_in_HSE06": "One F lies between the sites, with 1 Y at 2.25 Å, 2 Ca at 2.37 Å and 7 F at 2.40 to 2.97 Å. One Y lies on an 8-fold site of Ca, with 8 F at 2.25 to 2.41 Å. A 4-fold site of F is empty, 1.76 Å from the F and 2.23 Å from the Y. Those two atoms are 2.25 Å apart.", "relaxation_energy_eV": {"HSE06": 1.42, "DD-r²SCAN": 1.48, "HISS": 1.46, "r²SCAN": 1.33}, "phonon_energy_meV": {"HSE06": 30, "DD-r²SCAN": 32, "HISS": 31, "r²SCAN": 31}, "Huang_Rhys_factor": {"HSE06": 38.0, "DD-r²SCAN": 38.0, "HISS": 38.0, "r²SCAN": 34.0}}, {"charge": -1, "net_spin_μB": 0, "structure_in_HSE06": "One F lies between the sites, with 1 Y at 2.31 Å, 7 F at 2.43 to 2.68 Å and 4 Ca at 2.49 to 2.77 Å. One Y lies on an 8-fold site of Ca, with 8 F at 2.30 to 2.66 Å. A 4-fold site of F is empty, 2.13 Å from the F and 2.11 Å from the Y. Those two atoms are 2.31 Å apart. Only an atom's twelve nearest neighbours are counted, and others may be as near as the last.", "relaxation_energy_eV": {"HSE06": 1.34, "DD-r²SCAN": 1.45, "HISS": 1.41, "r²SCAN": 1.22}, "phonon_energy_meV": {"HSE06": 32, "DD-r²SCAN": 33, "HISS": 33, "r²SCAN": 31}, "Huang_Rhys_factor": {"HSE06": 34.0, "DD-r²SCAN": 37.0, "HISS": 36.0, "r²SCAN": 30.0}}], "electron_capture": {"reaction": "Y_Ca(0) + e⁻ → Y_Ca(-1)", "centre": "neutral", "energy_released_eV": {"HSE06": 1.03, "DD-r²SCAN": 1.85, "HISS": 1.18, "r²SCAN": 0.7}, "barrier_on_the_curves_eV": {"HSE06": 0.02, "DD-r²SCAN": 0.03, "HISS": 0.01, "r²SCAN": 0.06}, "Marcus's_barrier_eV": {"HSE06": 0.02, "DD-r²SCAN": 0.02, "HISS": 0.01, "r²SCAN": 0.06}, "emitted_light_eV": {"DD-r²SCAN": 0.4}, "absorbed_light_that_frees_the_carrier_eV": {"HSE06": 2.45, "DD-r²SCAN": 3.33, "HISS": 2.64, "r²SCAN": 2.04}, "direct_multiphonon_cross_section_at_300_K_cm²": {"HSE06": 5.1e-14, "DD-r²SCAN": 5.3e-14, "HISS": 7.2e-14, "r²SCAN": 1.1e-14}, "its_range_among_the_hybrids_in_decades": 0.1, "in_HSE06": {"coupling_eV_per_u½Å": 0.1, "coupling_taken_at": "Y_Ca(-1)", "Sommerfeld_factor_at_300_K": 1.0, "coefficient_at_300_K_cm³_per_s": 8e-07, "cross_section_cm²": {"150 K": 6.9e-14, "450 K": 4.2e-14}, "its_activation_energy_near_300_K_eV": -0.01}}, "hole_capture": {"reaction": "Y_Ca(-1) + h⁺ → Y_Ca(0)", "centre": "attractive", "energy_released_eV": {"HSE06": 8.42, "DD-r²SCAN": 10.91, "HISS": 9.42, "r²SCAN": 7.33}, "barrier_on_the_curves_eV": {"HSE06": "over 2.5", "DD-r²SCAN": "over 2.5", "HISS": "over 2.5", "r²SCAN": "over 2.5"}, "Marcus's_barrier_eV": {"HSE06": "over 2.5", "DD-r²SCAN": "over 2.5", "HISS": "over 2.5", "r²SCAN": "over 2.5"}, "emitted_light_eV": {"HSE06": 6.99, "DD-r²SCAN": 9.43, "HISS": 7.95, "r²SCAN": 5.99}, "its_width_at_0_K_eV": {"HSE06": 0.58, "DD-r²SCAN": 0.59, "HISS": 0.59, "r²SCAN": 0.57}, "absorbed_light_that_frees_the_carrier_eV": {"DD-r²SCAN": 12.37}, "doubts_on_the_cross_section": "In HSE06 the capture releases over three times its relaxation energy, where one vibration gives far too little, and other routes usually take over. An attractive centre often captures much faster through its hydrogen-like states.", "direct_multiphonon_cross_section_at_300_K_cm²": {"HSE06": "under 1e-24", "DD-r²SCAN": "under 1e-24", "HISS": "under 1e-24", "r²SCAN": "under 1e-24"}, "in_HSE06": {"coupling_eV_per_u½Å": 0.079, "coupling_taken_at": "Y_Ca(0)", "Sommerfeld_factor_at_300_K": 31.0}}, "agreement_between_methods": {"the_level_lies": {"in the gap's upper half": "HSE06, DD-r²SCAN, HISS and r²SCAN"}, "the_lower_barrier_on_the_curves_is": {"the electron's": "HSE06, DD-r²SCAN, HISS and r²SCAN"}, "the_electron's_capture_is": {"not inverted": "HSE06, HISS and r²SCAN", "inverted": "DD-r²SCAN"}, "the_hole's_capture_is": {"inverted": "HSE06, DD-r²SCAN, HISS and r²SCAN"}, "range_of_λ_among_the_hybrids_as_percent_of_its_mean": 6}, "atoms_in_HSE06": {"orbital_that_takes_the_carrier": "By Löwdin's projections at x = 0.5 and one k-point, which can make like atoms differ, it has 40% on Y1 (mostly d), 20% on Ca3 (mostly s), 12% on Ca2 (mostly s) and 12% on Ca1 (mostly s), and 1% on the half of the atoms that is furthest from the defect.", "bonds_and_near_distances_that_change_most_Å_from_0_to_-1": ["Ca6–F1 3.082 → 2.768", "Ca4–F1 3.080 → 2.774", "Ca5–F1 3.081 → 2.828", "F8–Y1 2.414 → 2.661", "Ca2–F1 2.365 → 2.489", "Ca1–F1 2.369 → 2.490"], "columns": "atom | place at x = 0, in Å from the defect's middle | move to x = 1, in Å | moments at x = 0 and 1, in μB | Bader charges likewise", "nearest_atoms": ["F1 | 0.24 -1.07 -0.25 | 0.23 -0.18 -0.23 | 0.05 0.00 | -0.88 -0.86", "Y1 | 0.54 1.14 -0.54 | -0.06 -0.08 0.06 | 0.30 0.00 | 1.94 1.35", "F2 | 1.95 -0.01 -1.95 | 0.04 0.04 -0.04 | 0.00 0.00 | -0.85 -0.85", "F3 | 2.08 0.07 0.80 | 0.01 -0.03 0.01 | 0.01 0.00 | -0.85 -0.85", "F4 | -0.80 0.07 -2.08 | -0.01 -0.03 -0.01 | 0.01 0.00 | -0.85 -0.85", "Ca1 | 0.58 -1.46 2.06 | -0.05 0.06 -0.05 | 0.11 0.00 | 1.68 1.62", "Ca2 | -2.06 -1.47 -0.58 | 0.05 0.06 0.05 | 0.11 0.00 | 1.68 1.62", "F5 | 1.87 2.61 0.73 | 0.01 -0.01 -0.01 | 0.00 0.00 | -0.85 -0.86", "F6 | -0.75 2.65 0.74 | 0.01 0.08 -0.01 | 0.04 0.00 | -0.89 -0.88", "F7 | -0.73 2.62 -1.88 | 0.01 -0.01 -0.01 | 0.00 0.00 | -0.85 -0.86", "Ca3 | -2.16 1.31 2.16 | 0.06 -0.07 -0.06 | 0.20 0.00 | 1.63 1.58", "F8 | 1.90 2.60 -1.90 | 0.07 0.09 -0.07 | 0.01 0.00 | -0.85 -0.86", "F9 | -0.86 -2.93 0.86 | 0.02 0.00 -0.01 | 0.00 0.00 | -0.85 -0.86", "F10 | -0.79 -0.09 3.45 | 0.01 0.00 0.13 | 0.03 0.00 | -0.88 -0.88", "F11 | -3.45 -0.09 0.79 | -0.14 0.01 0.01 | 0.03 0.00 | -0.88 -0.88", "Ca4 | 0.56 -1.45 -3.29 | 0.01 0.00 0.05 | 0.00 0.00 | 1.72 1.72", "Ca5 | 0.56 -4.11 -0.57 | 0.01 0.04 -0.01 | 0.00 0.00 | 1.72 1.72", "Ca6 | 3.29 -1.44 -0.56 | -0.05 0.00 -0.02 | 0.00 0.00 | 1.72 1.72"]}, "curves_in_HSE06": {"columns": "x | Q in u½Å | the cell's energy in eV above its own minimum, of Y_Ca(0) | of Y_Ca(-1). Brackets mark a point that the curve leaves out, as one charge's electrons are changing their state there or before it, and a dash one that wasn't obtained.", "points": ["-2.19 | -5.99 | (2.553) | –", "-1.38 | -3.77 | 1.264 | (2.592)", "-0.86 | -2.36 | 0.580 | (2.012)", "-0.41 | -1.11 | 0.135 | 1.373", "0.00 | 0.00 | 0.000 | 0.779", "0.25 | 0.68 | 0.053 | 0.460", "0.50 | 1.37 | 0.212 | 0.212", "0.75 | 2.05 | 0.480 | 0.055", "1.00 | 2.74 | 0.859 | 0.000", "1.40 | 3.84 | 1.711 | 0.150", "1.80 | 4.93 | 2.858 | 0.610", "2.20 | 6.03 | 4.328 | 1.412", "2.61 | 7.15 | 6.189 | 2.618"]}, "host_crystal": {"primitive_cell_Å": ["2.7193 -2.7193 0.0000", "-2.7193 0.0000 -2.7193", "2.7193 2.7193 0.0000"], "supercell_matrix": [[-4, -3, -1], [-2, 2, 1], [-2, -3, -4]], "nearest_image_Å": 12.8, "means_over_directions_in_r²SCAN": {"optical_permittivity": 2.19, "static_permittivity": 7.24, "mean_longitudinal_optical_phonon_meV": 59}, "masses_of_one_band_and_valley_in_HSE06": {"electron": {"density_of_states": 0.55, "harmonic_mean": 0.55}, "hole": {"density_of_states": 3.4, "harmonic_mean": 1.9}}}, "notes_on_the_results": {"notes_with_values_in_HSE06_unless_they_name_another_method": ["This Y_Ca(0) lies 0.31 eV above the lowest that was found at that charge, and so is metastable. The level between the two charges' lowest states is at 8.73 eV from the valence band's edge.", "Y_Ca(0) is never the lowest charge (a negative U), by at least 0.07 eV: +1 and -1 are equal at 8.80 eV from the valence band's edge.", "At the other charge's structure Y_Ca(-1) has a lower electronic state than the one whose values are given: by 0.05 eV in DD-r²SCAN (net spin 0 μB)."]}, "run_times": ["HSE06 relaxation and search for lower electronic states in our DFT code, 4 runs (120 atoms): 21 to 24 s each on one H100.", "HSE06 in our DFT code: both charges' relaxations, the points of both curves, and the searches for lower electronic states (120 atoms): 173 s on one H100.", "HSE06 relaxation of the perfect supercell, and band edges in the primitive cell, in our DFT code (120 atoms): 10 s on one H100.", "HSE06 electron–phonon couplings with the band edges in our DFT code (120 atoms): 137 s on one H100.", "DD-r²SCAN in our DFT code: both charges' relaxations, the points of both curves, and the searches for lower electronic states (120 atoms): 331 s on one H100.", "DD-r²SCAN relaxation of the perfect supercell, and band edges in the primitive cell, in our DFT code (120 atoms): 18 s on one H100.", "HISS in our DFT code: both charges' relaxations, the points of both curves, and the searches for lower electronic states (120 atoms): 222 s on one H100.", "HISS relaxation of the perfect supercell, and band edges in the primitive cell, in our DFT code (120 atoms): 21 s on one H100.", "r²SCAN in our DFT code: both charges' relaxations, the points of both curves, and the searches for lower electronic states (120 atoms): 926 s on 32 vCPUs (AMD EPYC 9755).", "r²SCAN relaxation of the perfect supercell, and band edges in the primitive cell, in our DFT code (120 atoms): 43 s on 32 vCPUs (Intel Xeon)."]}